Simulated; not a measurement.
{"formula": "Sr2FeNbO6", "space_group": "I4/m", "property": "dielectric response", "method": {"name": "r²SCAN+U (U = 2.5 eV on Fe) finite displacements for the vibrations and the Born charges, by forces and Berry phases, and HSE06 perturbation theory for the electronic permittivity, at 0 K, in its magnetic order and averaged over that order's domains", "program": "dft", "known_error": "In our tests of this method on magnetic insulators in which HSE06 gave a value, most of them with a U, the electronic permittivity was typically 5% from the measured one (12 crystals, whose mean errors reached 10%), and the static one typically 7% (15, many measured at room temperature, whose mean errors reached 21%)."}, "notes": ["Perturbation theory here doesn't take r²SCAN with spin, so the electronic permittivity is HSE06's, on the same structure.", "The indices and the reflectance, at normal incidence, hold well below the gap and above the vibrations, and the polarisability is by Clausius and Mossotti's relation. A single permittivity is a mean over directions, and the single index and the reflectance follow from the mean electronic permittivity. The principal indices are listed lowest first, and the birefringence is their spread.", "Tensors have x along a and y in the plane of a and b, and a Born tensor is that of the atom at its site's listed position, with a row for each direction of the field. An element's sites are numbered in the structure's order.", "The listed frequencies are harmonic, at Γ and transverse, with each degenerate set given once. Stability away from Γ wasn't calculated.", "The remaining notes are on the crystal's structure and ground state.", "In our tests on oxides, the gap in r²SCAN with a U missed measured ones by 0.5 eV on average, and was about as often too wide as too narrow.", "r²SCAN+U can choose the wrong magnetic order, or give one to a crystal that really has none."], "caution": "Some of these results are doubtful; see the notes after them.", "values": {"static_permittivity": 46.0, "electronic_permittivity": 4.76, "ionic_permittivity": 41.3, "refractive_index": 2.18, "principal_refractive_indices": [2.18, 2.18, 2.187], "birefringence": 0.007, "reflectance_below_the_gap": 0.138, "electronic_polarisability_Å3_per_formula_unit": 16.6, "static_permittivity_tensor": [[48.7, 0, 0], [0, 48.7, 0], [0, 0, 40.6]], "electronic_permittivity_tensor": [[4.75, 0, 0], [0, 4.75, 0], [0, 0, 4.78]], "born_charges_e": [{"site": "Sr", "mean": 2.51, "tensor": [[2.47, -0.04, 0], [0.04, 2.47, 0], [0, 0, 2.6]]}, {"site": "Fe", "mean": 4.83, "tensor": [[4.83, 0.36, 0], [-0.36, 4.83, 0], [0, 0, 4.84]]}, {"site": "Nb", "mean": 7.41, "tensor": [[7.42, -0.32, 0], [0.32, 7.42, 0], [0, 0, 7.39]]}, {"site": "O1", "mean": -2.87, "tensor": [[-1.86, -0.02, 0], [0.02, -1.86, 0], [0, 0, -4.87]]}, {"site": "O2", "mean": -2.88, "tensor": [[-3.56, -1.46, 0], [-1.49, -3.17, 0], [0, 0, -1.92]]}], "infrared_active_frequencies_cm-1": [133, 161, 207, 213, 247, 336, 340, 555, 562], "permittivity_that_each_adds": [13.0, 2.5, 14.1, 8.69, 0.45, 0.16, 0.45, 1.26, 0.59], "other_optical_frequencies_cm-1": [18, 137, 144, 177, 266, 423, 425, 523, 527, 819], "highest_polar_longitudinal_frequency_cm-1": 761}, "measured": ["Measured on SrFe0.5Nb0.5O3 (alloy): static permittivity 45 (ceramic, microwave frequency)."], "structure": {"cell": {"a": 5.592, "c": 8.012}, "sites": [["Sr", "4d", 0, 0.5, 0.25], ["Fe", "2a", 0, 0, 0], ["Nb", "2b", 0, 0, 0.5], ["O", "4e", 0, 0, 0.2523], ["O", "8h", 0.2149, 0.2895, 0]], "relaxed_in": "r²SCAN+U (U = 2.5 eV on Fe)", "starting_structure": "a calculated one from the Open Quantum Materials Database"}, "ground_state": {"method": "r²SCAN+U", "program": "dft", "energy_above_hull_meV_per_atom": 0, "magnetic_order": "antiferromagnetic"}, "notes_on_the_results": {"notes": ["Of the 41.3 that the ions add to the mean permittivity, 14.1 comes from the vibration at 207 cm⁻¹ (kinetic energy 43% Fe, 37% O and 16% Nb), 13.0 from that at 133 cm⁻¹ (53% Sr and 37% O) and 8.69 from that at 213 cm⁻¹ (48% O, 40% Fe and 11% Nb). The polar vibrations' mean frequency, weighted by what each adds and taken over inverse squares, is 173 cm⁻¹.", "The lowest optical vibration's kinetic energy is 94% O, and the highest one's 100% O.", "The lowest frequency is too near zero to tell whether the crystal would distort, since for such a vibration a real one under 20 cm⁻¹ can't be told from an imaginary one.", "The structure's symmetry forbids piezoelectricity.", "For comparison, the crystal was relaxed again and calculated wholly in PBEsol, with a U of 3.5 eV on Fe. Its volume there is 1.2% smaller, and its space group is C2/m. Its gap on the k-mesh is then 1.98 eV. That gives a mean electronic permittivity of 5.89 and a static one of 53.1, with the lowest vibration at 50 cm⁻¹. That relaxation, and any run in PBEsol with phonons or Berry phases, count in this record's times, but not in its values."]}, "run_times": {"this_property": ["r²SCAN+U finite-difference Γ-point phonons with their ground state (20 atoms, 75 k-points, spin-polarised): 18 min on 16 vCPUs (Intel Xeon).", "r²SCAN+U single point with Berry-phase polarisation, 31 runs (20 atoms, 90 k-points, spin-polarised): 17 to 53 s each on 16 vCPUs (Intel Xeon), summing to 18 min.", "HSE06 single point (20 atoms, 24 k-points, spin-polarised): 71 s on 16 vCPUs (Intel Xeon).", "HSE06 DFPT permittivity and Born charges with their ground state (20 atoms, 24 k-points, further k-points of its own for the field's response, spin-polarised): 14 min on 32 vCPUs (Intel Xeon).", "PBEsol+U single point (20 atoms, 32 k-points, spin-polarised): 16 s on 4 vCPUs (Intel Xeon).", "PBEsol+U relaxation, 3 runs (20 atoms, spin-polarised): from 25 s (32 k-points, 10 steps) to 66 s (32 k-points, 15 steps) on 16 vCPUs (Intel Xeon), summing to 2.4 min.", "PBEsol+U single point with band energies, 2 runs (20 atoms, 168 k-points, spin-polarised): 14 s (bands at 74 k-points) and 38 s (bands at 155 k-points) on 16 vCPUs.", "PBEsol+U DFPT Γ-point phonons, permittivity and Born charges with their ground state (20 atoms, 75 k-points, further k-points of its own for the field's response, spin-polarised): 4.3 min on 16 vCPUs (Intel Xeon).", "Together these used 19 vCPU-hours."]}}